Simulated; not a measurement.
{"formula": "BeGeAs2", "space_group": "I-42d", "property": "surface energy and band edges", "of": {"face": "(0 0 1)", "termination": "half a plane of As, with BeGe at 1.36 Å beneath it as cut"}, "method": {"name": "r²SCAN on a slab, with HSE06 for the band edges that are marked so", "program": "dft", "known_error": "In our tests on ten faces, ionisation energies were on average 0.4 eV off in HSE06 and 0.8 in r²SCAN, and up to 1.1 and 1.7 too low (MgO), and seven faces' affinities 0.3 and 0.4 eV off on average, and up to 0.9 and 1.2; the surface energy is untested."}, "notes": ["The band edges are the crystal's own, and leave out the face's states in the gap.", "The cut leaves half of one plane on each side, and a face that ends in a whole plane can have very different values.", "The cut breaks 6.9 Be–As (2.26 Å) and 6.9 Ge–As (2.43 Å) bonds per nm², for the two new faces together.", "The slab is bare and stoichiometric. A learned potential (PET-OMat) chose its cut and starting positions, from which r²SCAN relaxed it, with its middle held. A reconstruction may have been missed."], "values": {"surface_energy_J_per_m2": 1.07, "ionisation_energy_eV": 5.31, "electron_affinity_eV": 4.39, "ionisation_energy_hse06_eV": 5.5, "electron_affinity_hse06_eV": 4.2, "gap_at_face_eV": 0.49, "empty_surface_states_below_conduction_bottom_eV": 0.43, "tensile_surface_stress_averaged_over_directions_N_per_m": 0.8, "outer_atoms_move_out_from_slab_middle_A": {"As": 0.06}}, "structure": {"cell": {"a": 5.4, "c": 10.849}, "sites": [["Be", "4a", 0, 0, 0], ["Ge", "4b", 0, 0, 0.5], ["As", "8d", 0.2217, 0.25, 0.125]], "relaxed_in": "r²SCAN", "starting_structure": "a calculated one from the Materials Project", "slab": {"atoms": 64, "thickness_A": 21.7, "surface_cell": {"a": 5.4, "b": 10.8, "gamma": 90.0}}}, "ground_state": {"method": "r²SCAN", "program": "dft", "energy_above_hull_meV_per_atom": 0, "magnetic_order": "none"}, "notes_on_the_results": {"notes": ["Relaxing forms new As–As bonds of 2.52 Å.", "The remaining notes are on the crystal's structure and ground state.", "At its size, the gap in r²SCAN is typically 20 to 40% too narrow, by our tests, and can be under half the real one."]}, "run_times": {"this_property": ["The learned potential PET-OMat, first guess at the structure, which DFT may not use (8 atoms): 13 s on 4 vCPUs (AMD EPYC).", "The learned potential PET-OMat, screening and relaxations of candidate slabs, 3 runs (at most 128 atoms): from 57 s (1 face) to 4.8 min (13 faces) on 16 vCPUs (AMD EPYC), summing to 6.9 min.", "r²SCAN relaxation in a fixed cell, 14 runs (cell with vacuum): from 27 s (24 atoms, 16 k-points, 6 steps) to 6.1 min (80 atoms, 21 k-points, 6 steps) on 16 vCPUs (AMD EPYC), summing to 24 min.", "r²SCAN single point, 29 runs: from 14 s (16 atoms, 126 k-points) to 5.3 min (80 atoms, 50 k-points, cell with vacuum) on 16 vCPUs (AMD EPYC), summing to 42 min.", "r²SCAN single point, 7 runs: from 15 s (8 atoms, 225 k-points) to 1.7 min (8 atoms, 1,260 k-points) on 4 vCPUs (AMD EPYC), summing to 5.1 min.", "r²SCAN single point with band energies, 4 runs (cell with vacuum): from 71 s (40 atoms, 25 k-points, bands at 20 k-points) to 3.3 min (80 atoms, 18 k-points, bands at 18 k-points) on 16 vCPUs (AMD EPYC), summing to 9.7 min.", "r²SCAN single point with band energies, 2 runs (8 atoms, bands at 1 k-point): 8 s (5×5×5 k-mesh) and 9 s (147 k-points) on 4 vCPUs (AMD EPYC).", "HSE06 single point with band energies (8 atoms, 5×5×5 k-mesh, bands at 4 k-points): 38 s on 16 vCPUs (AMD EPYC).", "HSE06 single point, 5 runs (cell with vacuum): from 6.4 min (24 atoms, 9 k-points) to 1.7 h (48 atoms, 6 k-points) on 16 vCPUs (AMD EPYC), summing to 2.8 h.", "HSE06 single point, unfinished (48 atoms, 8 k-points, cell with vacuum): 5.0 h on 16 vCPUs (AMD EPYC).", "Together these used 148 vCPU-hours.", "These runs were for 7 cuts of its faces together."]}}